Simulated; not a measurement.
{"formula": "Tl2SeS", "space_group": "Fmmm", "property": "refractive index and optical absorption", "method": {"name": "r²SCAN+rVV10 by independent particles, moved to HSE06's gap, without excitons, local fields, phonons or spin–orbit coupling", "program": "dft", "known_error": "In our tests on 54 crystals with direct gaps over 1.2 eV, it missed the refractive index measured below the gap by 3% on average, while Abbe numbers were about a quarter too high, and absorption near the edge was often only half the measured."}, "notes": ["If p, d or f levels of Tl form a band edge, spin–orbit coupling mixes them, which can brighten a weak or forbidden transition, though not one that parity forbids, and can shrink the spread between polarisations.", "Coordinates of k are in the reciprocal axes of the conventional cell."], "caution": "Some of these results are doubtful; see the notes after them.", "values": {"refractive_index_at_long_wavelengths": 3.12, "electronic_permittivity": 9.71, "refractive_index_at_589_nm": 3.77, "refractive_index_at_589_nm_by_polarisation": {"along a": 3.93, "along b": 3.57, "along c": 3.84}, "birefringence_at_long_wavelengths": 0.2, "birefringence_at_589_nm": 0.357, "abbe_number": null, "onset_of_direct_absorption_at_1_per_μm_eV": 1.62, "onset_above_band_gap_eV": 0.93, "onset_of_direct_absorption_at_10_per_μm_eV": 2.08, "direct_absorption_at_589_nm_per_μm": 11, "efficiency_of_an_ideal_solar_cell_0.5_μm_thick_by_direct_absorption_percent": 10.1}, "structure": {"cell": {"a": 6.95, "b": 11.234, "c": 11.111}, "sites": [["Tl", "8f", 0.25, 0.25, 0.25], ["Tl", "8g", 0.2453, 0, 0], ["Se", "8i", 0, 0, 0.3185], ["S", "8h", 0, 0.1724, 0]], "relaxed_in": "r²SCAN+rVV10", "starting_structure": "a calculated one from the Materials Project"}, "ground_state": {"method": "r²SCAN+rVV10", "program": "dft", "energy_above_hull_meV_per_atom": 4, "magnetic_order": "none"}, "notes_on_the_results": {"notes": ["Every transition is moved up by 0.30 eV, which makes the least direct gap 1.28 eV, as in HSE06. The band gap in HSE06 is 0.69 eV, and without phonons nothing is absorbed between the two.", "The transition across r²SCAN+rVV10's least direct gap, at a point near k = (0.85, 0, 0), is forbidden or nearly so: its Kane energy 2|p|²/m is under 0.01 eV. The first transition at that point whose mean Kane energy is 1 eV or more lies 1.37 eV higher.", "Direct absorption that is under 1 per μm, but can still matter in a thick piece, begins at the least direct gap of 1.28 eV.", "Some polarisation reaches 1 per μm at 1.43 eV, and at 1.91 eV all of them do, a spread of 0.48 eV. By axis, it is first reached at 1.91 eV along a, 1.43 eV along b and 1.67 eV along c.", "Up to 8 eV, the mean ε₂, smoothed by 0.1 eV, has a peak of 17 at 3.1 eV.", "Light of 589 nm lies above the direct gap, so the index there is the real part of a complex one, which we haven't tested and which can change fast with the wavelength. The mean index rises by 0.0260 from 656 to 486 nm, for an Abbe number of 106.7, which doesn't count, since the crystal absorbs at or near those wavelengths.", "Sunlight (AM1.5G) offers 60.8 mA/cm² above the band gap of 0.69 eV, of which a film 500 nm thick on a mirror, with no reflection at its front, absorbs 27.5 by direct transitions. With only the radiative loss of a perfect absorber with that gap, a film's efficiency would be 10.1%. With so indirect a gap a real film also absorbs with a phonon's help, as silicon does, and could be far more efficient.", "Spin–orbit coupling, which is left out, narrows the least direct gap by 0.24 eV, and may move the onsets by as much. A solar cell's efficiency could be far from this one.", "The onsets share the error of HSE06's gap. In our tests on 27 semiconductors to which it gave under 1 eV, HSE06 missed the measured gap by 0.2 eV on average.", "The remaining notes are on the crystal's structure and ground state.", "In r²SCAN+rVV10, a gap as narrow as this crystal's is often half the real one, or less."]}, "run_times": {"this_property": ["HSE06 single point with band energies (8 atoms, 4×4×4 k-mesh, bands at 5 k-points): 11 s on 16 vCPUs (AMD EPYC).", "r²SCAN+rVV10 single point with independent-particle optics (8 atoms, 192 k-points, 48-point k-mesh for the optics, 88 bands, k·p interpolation between the k-points): 71 s on 4 vCPUs (Intel Xeon).", "r²SCAN+rVV10 single point with independent-particle optics (8 atoms, 192 k-points, 1 k-point for the optics, 13 empty bands): 37 s on 4 vCPUs (Intel Xeon).", "Together these used 10 vCPU-minutes."]}}